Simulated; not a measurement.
{"formula": "YbAgGe", "space_group": "P-62m", "property": "the elastic constants, and the bulk, shear and Young's moduli", "method": {"name": "small strains, starting from the crystal as relaxed in PBE+D3", "program": "our DFT code", "run_in": "PBE+D3", "as_run": ["Our DFT code strained the relaxed crystal, in PBE+D3."], "in_general": "The cell is strained slightly along each independent direction, its atoms are relaxed, and the elastic constants are read from the stresses, in the ground state's own method and magnetic order. The moduli are Hill's means for a dense polycrystal at 0 K. They say how a perfect crystal gives at first, and nothing of when it yields or breaks. Our DFT code, VASP or ABINIT gives the forces and stresses, and our own scripts fit the constants to them. Outside our DFT code they also relax the atoms, and they correct VASP's stress for its cutoff."}, "notes": ["Our DFT code strained the relaxed crystal, in PBE+D3."], "structure": {"cell": {"a": 7.045, "c": 4.212}, "sites": [["Yb", "3f", 0.4214, 0, 0], ["Ag", "3g", 0.7534, 0, 0.5], ["Ge", "1a", 0, 0, 0], ["Ge", "2d", "1/3", "2/3", 0.5]], "relaxed_in": "PBE+D3", "starting_structure": "a measured one from the Crystallography Open Database"}, "values": {"bulk_modulus_in_GPa": 77, "shear_modulus_in_GPa": 37, "Young's_modulus_in_GPa": 96}, "notes_on_the_results": {"notes": ["Elastic constants in GPa (atoms relaxed under strains of about 2%, x along a and y in the plane of a and b): C₁₁ = 116, C₁₂ = 47.2, C₁₃ = 65.8, C₃₃ = 105, C₄₄ = 56.6.", "A polycrystal, by Hill's mean: bulk modulus 77.2 GPa, shear modulus 37.1 GPa, Young's modulus 95.9 GPa, Poisson's ratio 0.29."]}, "run_times": {"this_calculation": ["Our DFT code, PBE+D3 relaxation in a fixed cell for the elastic constants, 4 runs (9 atoms, 1,600 k-points): from 2.3 min to 8.1 min (both of those: 4 steps) on 16 vCPUs, summing to 17 min."]}}